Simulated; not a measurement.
{"formula": "Li(O2)4", "space_group": "P2/m", "property": "phonon spectrum", "method": {"name": "harmonic phonons by finite displacements in r²SCAN+rVV10", "program": "The DFT code for the forces and phonopy 4.13 for the interpolation, with our own scripts for the force constants and sums", "known_error": "In our tests on crystals that r²SCAN makes magnetic metals, the highest optical frequency at Γ, without any longitudinal shift, was typically 4% from the measured one and at worst 19% (12 crystals), but it gave a stable ferromagnet (hcp Co) a large imaginary mode in two programs."}, "notes": ["The force constants are from frozen waves at 16 distinct wavevectors, on a superlattice that is at least 11 Å across.", "The k-mesh stands for a supercell 42 Å across, and not the 48 or more that we aim at in a metal, to keep within our limits on one calculation's memory and time. The softest waves were calculated again with more k-points.", "The electrons are smeared by 0.15 eV, which weakens any anomaly that comes from the Fermi surface.", "The sums over the modes are given whether or not the crystal survives to each temperature, and leave out anharmonicity, thermal expansion, the electrons' part and the spins' part.", "The k-points can move a metal's low modes far: in our tests a denser mesh raised one by half in one metal, and made a large imaginary one real in another.", "The spectrum is that of this magnetic state, and weak moments that the real metal lacks could hide an instability.", "An instability that the Fermi surface causes between the calculated wavevectors could be missed, as could a weak one to a uniform strain.", "The Debye temperature is that of a Debye spectrum with the same mean frequency, and can lie far from the usual one, which rests on the sound waves.", "The dispersion's lines are in the reciprocal axes of the conventional cell, and run from Γ up to the wave that doubles the primitive cell. A point with * is interpolated, which is least sure for the lowest branches, and can make a real mode imaginary.", "Wavevectors q are in the reciprocal axes of the conventional cell.", "The remaining notes are on the crystal's structure and ground state.", "r²SCAN+rVV10 can give a metal moments that are too large, or that the real one lacks, and can choose the wrong order."], "caution": "Some of these results are doubtful; see the notes after them.", "values": {"has_imaginary_modes": false, "highest_frequency_cm-1": 1578, "optical_frequencies_at_gamma_cm-1": [88, 98, 113, 120, 134, 136, 150, 162, 192, 196, 209, 215, 230, 232, 248, 261, 301, 313, 326, 401, 1259, 1350, 1474, 1578], "frequencies_at_zone_boundary_cm-1": {"q = (0, 1/2, 0)": [44, 51, 75, 80, 84, 88, 118, 138, 139, 163, 166, 166, 207, 208, 208, 229, 230, 242, 264, 304, 313, 327, 401, 1241, 1393, 1445, 1571], "q = (1/2, 0, 0)": [58, 62, 104, 111, 118, 120, 125, 127, 155, 165, 173, 196, 198, 212, 213, 226, 228, 240, 251, 277, 321, 336, 376, 1258, 1336, 1429, 1571], "q = (1/2, 0, 1/2)": [64, 80, 94, 102, 104, 126, 127, 131, 146, 154, 162, 193, 198, 214, 218, 226, 230, 245, 276, 309, 311, 322, 396, 1298, 1335, 1408, 1565], "q = (0, 0, 1/2)": [66, 71, 74, 77, 88, 100, 132, 134, 155, 157, 184, 191, 205, 213, 220, 231, 239, 241, 246, 278, 295, 346, 379, 1319, 1346, 1430, 1566], "q = (0, 1/2, 1/2)": [71, 74, 82, 86, 101, 118, 128, 135, 142, 149, 162, 190, 202, 211, 225, 229, 235, 243, 265, 266, 299, 345, 379, 1315, 1381, 1386, 1565], "q = (1/2, 1/2, 1/2)": [75, 79, 94, 112, 117, 119, 121, 132, 152, 157, 164, 179, 196, 217, 231, 233, 237, 242, 255, 304, 310, 325, 395, 1295, 1364, 1365, 1564], "q = (1/2, 1/2, 0)": [81, 81, 81, 105, 117, 130, 139, 145, 153, 153, 164, 194, 207, 207, 222, 234, 237, 240, 242, 262, 322, 333, 376, 1246, 1358, 1408, 1568]}, "dispersion_cm-1": {"(ζ, 0, 0)": {"ζ = 0": [0, 0, 0, 88, 98, 113, 120, 134, 136, 150, 162, 192, 196, 209, 215, 230, 232, 248, 261, 301, 313, 326, 401, 1259, 1350, 1474, 1578], "ζ = 1/4*": [43, 51, 85, 98, 110, 118, 129, 135, 141, 146, 172, 190, 197, 210, 211, 228, 229, 242, 269, 287, 312, 335, 389, 1260, 1343, 1453, 1574], "ζ = 1/2": [58, 62, 104, 111, 118, 120, 125, 127, 155, 165, 173, 196, 198, 212, 213, 226, 228, 240, 251, 277, 321, 336, 376, 1258, 1336, 1429, 1571]}, "(0, ζ, 0)": {"ζ = 0": [0, 0, 0, 88, 98, 113, 120, 134, 136, 150, 162, 192, 196, 209, 215, 230, 232, 248, 261, 301, 313, 326, 401, 1259, 1350, 1474, 1578], "ζ = 1/4*": [27, 30, 51, 88, 90, 103, 118, 134, 135, 159, 163, 183, 201, 208, 211, 230, 231, 244, 263, 303, 313, 326, 401, 1249, 1369, 1463, 1574], "ζ = 1/2": [44, 51, 75, 80, 84, 88, 118, 138, 139, 163, 166, 166, 207, 208, 208, 229, 230, 242, 264, 304, 313, 327, 401, 1241, 1393, 1445, 1571]}, "(0, 0, ζ)": {"ζ = 0": [0, 0, 0, 88, 98, 113, 120, 134, 136, 150, 162, 192, 196, 209, 215, 230, 232, 248, 261, 301, 313, 326, 401, 1259, 1350, 1474, 1578], "ζ = 1/4*": [33, 38, 70, 81, 100, 101, 116, 131, 148, 153, 177, 194, 198, 207, 217, 228, 235, 245, 260, 293, 298, 339, 389, 1287, 1348, 1457, 1572], "ζ = 1/2": [66, 71, 74, 77, 88, 100, 132, 134, 155, 157, 184, 191, 205, 213, 220, 231, 239, 241, 246, 278, 295, 346, 379, 1319, 1346, 1430, 1566]}}, "density_of_states": {"bin_width_cm-1": 100, "percent_of_modes": [15, 32, 27, 12, 0, 0, 0, 0, 0, 0, 0, 0, 3, 5, 3, 4]}, "mean_frequency_cm-1": 370, "mean_frequency_by_element_cm-1": {"Li": 299, "O": 379}, "debye_temperature_of_the_mean_frequency_K": 709, "widest_gap_cm-1": 840, "branch_groups": [{"branches": 22, "range_cm-1": [0, 346], "kinetic_energy_percent": {"O": 90}}, {"branches": 1, "range_cm-1": [375, 401], "kinetic_energy_percent": {"Li": 82, "O": 18}}, {"branches": 1, "range_cm-1": [1241, 1319], "kinetic_energy_percent": {"O": 100}}, {"branches": 2, "range_cm-1": [1335, 1474], "kinetic_energy_percent": {"O": 100}}, {"branches": 1, "range_cm-1": [1564, 1578], "kinetic_energy_percent": {"O": 100}}], "zero_point_energy_meV_per_atom": 68.8, "vibrational_free_energy_meV_per_atom": {"50 K": 68, "100 K": 66, "200 K": 51, "298 K": 28, "600 K": -81, "1000 K": -278}, "vibrational_entropy_J_per_K_mol_atoms": {"50 K": 2.4, "100 K": 8.4, "200 K": 19.0, "298 K": 26.6, "600 K": 41.3, "1000 K": 53.2}, "isochoric_heat_capacity_J_per_K_mol_atoms": {"50 K": 5.2, "100 K": 12.2, "200 K": 17.9, "298 K": 19.8, "600 K": 22.4, "1000 K": 23.7}, "isochoric_specific_heat_at_298_K_J_per_g_K": 1.32, "mean_on_site_force_constant_N_per_m": {"Li": 40, "O": 340}, "rms_displacement_along_one_axis_at_298_K_Å": {"Li": 0.169, "O": 0.169}, "rms_displacement_along_one_axis_at_0_K_Å": {"Li": 0.099, "O": 0.081}, "rms_displacement_by_axis_at_298_K_Å": {"Li": {"a": 0.153, "b": 0.184, "c": 0.182}, "O": {"a": 0.152, "b": 0.186, "c": 0.174}}}, "structure": {"cell": {"a": 4.127, "b": 5.707, "c": 4.862, "beta": 113.87}, "sites": [["Li", "1a", 0, 0, 0], ["O", "2m", 0.3346, 0, 0.4492], ["O", "2n", 0.3407, 0.5, 0.4442], ["O", "4o", 0.3366, 0.2509, 0.9455]], "relaxed_in": "r²SCAN+rVV10", "starting_structure": "a calculated one from the Alexandria database"}, "ground_state": {"method": "r²SCAN+rVV10", "program": "dft", "energy_above_hull_meV_per_atom": 50, "magnetic_order": "antiferromagnetic", "kind_of_order_is_decided_in_this_method": false}, "notes_on_the_results": {"notes": ["The zone's boundary is listed only where a wave doubles the cell. The softest mode there has 93% of its kinetic energy on O.", "The displacements are rough, since they rest on long waves that slide layers, chains or molecules past one another.", "It's calculated as a metal, without LO–TO splitting, so if the real crystal has a gap, the top of each band of modes may be too low.", "The forces are those of its calculated antiferromagnetic order at 0 K.", "The remaining notes are on the crystal's structure and ground state.", "The crystal's relaxation began in space group P1 with 9 atoms in the primitive cell, and ended within 0.03 Å of the higher symmetry of space group P2/m.", "Another structure of this formula, one from the Materials Project in space group R-3m, lies 7 meV per atom below the crystal.", "The magnetic order is undecided, since the lowest states are too close to rank with confidence.", "The crystal's O₂ or O₃ groups have unpaired electrons, which r²SCAN+rVV10 spreads into a band. The superoxides of K, Rb and Cs are really insulators (Kováčik et al., 2012, arXiv:1206.1423), and this crystal may well be one too."]}, "run_times": {"this_property": ["r²SCAN+rVV10 single point, 173 runs (spin-polarised): from 16 s (18 atoms, 288 k-points) to 6.0 min (108 atoms, 48 k-points) on 16 vCPUs, summing to 3.3 h.", "phonopy, phonon spectrum and thermal properties from given force constants (9 atoms): 3 s on 4 vCPUs (AMD EPYC).", "phonopy, phonon density of states from given force constants (9 atoms): 2 s on 4 vCPUs (AMD EPYC).", "phonopy, phonon dispersion from given force constants (9 atoms): 2 s on 4 vCPUs (AMD EPYC).", "Together these used 52 vCPU-hours."]}}